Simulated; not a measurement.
{"formula": "HfCo2", "space_group": "Fd-3m", "property": "relaxed structure and ground state", "method": {"name": "BLYP", "program": "dft", "in_general": "The crystal is relaxed with density functional theory in a plane-wave PAW code, using BLYP, a GGA functional, with spin. DFT starts from a learned potential's guess (PET-MAD or PET-OMat) where that lies near the starting structure, and from the starting structure too where the guess goes far. A few collinear magnetic orders are tried wherever a moment survives, and the relaxation keeps the starting symmetry unless such an order lowers it. All this is at 0 K, for perfectly ordered crystals, without zero-point energy, spin–orbit coupling, a Hubbard U or long-range dispersion forces."}, "caution": "Some of these results are doubtful; see the notes after them.", "structure": {"origin_choice": 2, "cell": {"a": 6.964}, "sites": [["Hf", "8a", 0.125, 0.125, 0.125], ["Co", "16d", 0.5, 0.5, 0.5]], "relaxed_in": "BLYP", "starting_structure": "a measured one from the Crystallography Open Database", "before_relaxation": {"space_group": "Fd-3m", "origin_choice": 2, "cell": {"a": 6.898}, "sites": [["Hf", "8a", 0.125, 0.125, 0.125], ["Co", "16d", 0.5, 0.5, 0.5]]}}, "values": {"volume_Å3_per_atom": 14.07, "density_g_per_cm3": 11.66, "formation_energy_eV_per_atom": -0.349, "band_gap_eV": 0.0, "magnetic_order": "ferromagnetic", "net_spin_moment_μB_per_formula_unit": 1.14, "largest_atomic_spin_moment_μB": 0.68}, "measured": ["Measured at an unlisted temperature: a = 6.898 Å (Buschow et al., Journal of the Less-Common Metals 59, 61, 1978; COD 1524140). The relaxed volume is 2.9% larger."], "notes_on_the_results": {"notes": ["Relaxed HfCo₂: space group Fd-3m, 6 atoms in the primitive cell, 14.07 Å³ per atom, 11.66 g/cm³", "Neighbours: Hf has 12 Co at 2.89 Å and 4 Hf at 3.02 Å. Co has 6 Co at 2.46 Å and 6 Hf at 2.89 Å [icosahedron].", "Formation energy: −0.349 eV per atom, from hcp Hf (space group P6_3/mmc) and ferromagnetic hcp Co (space group P6_3/mmc).", "Magnetism: ferromagnetic, with a net moment of 1.14 μB per formula unit (μ₀M = 0.314 T). The moments within atomic spheres, whose radii are about 0.4 of each atom's shortest bond and so grow with it, are Hf −0.11, Co 0.68 μB. DFT often gives a metal weak moments that the real one lacks, so these may not be real.", "This is the lowest state found from seven collinear starts. On the structure relaxed from parallel spins, rougher runs with fewer k-points give the states these energies in meV per Co: parallel, 0; no moments, +4.9. With each relaxed and with the full k-points, the best other state lies 5.8 meV per Co higher.", "Band gap (BLYP): none, so it is a metal. The density of states at the Fermi level, averaged over about 0.1 eV, is 1.46 per eV per atom. Its spin polarisation is 45%, in favour of the minority spin."]}, "run_times": {"this_calculation": ["BLYP single point, 9 runs: from 3 s (6 atoms, 7×7×7 k-mesh, light settings) to 25 s (12 atoms, 216 k-points, spin-polarised, light settings) on 4 vCPUs (AMD EPYC), summing to 78 s.", "BLYP relaxation, 2 runs (6 atoms): 6 s (432 k-points, 5 steps) and 13 s (8×8×8 k-mesh, spin-polarised, 7 steps) on 4 vCPUs (AMD EPYC).", "BLYP single point, 3 runs (spin-polarised, light settings): from 15 s (6 atoms, 7×7×7 k-mesh) to 75 s (12 atoms, 256 k-points) on 4 vCPUs (AMD EPYC), summing to 2.0 min.", "BLYP single point with band energies (6 atoms, 1,024 k-points, bands at 96 k-points, spin-polarised): 9 s on 4 vCPUs (AMD EPYC).", "Together these used 15 vCPU-minutes."]}}